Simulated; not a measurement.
{"formula": "MnWO3Cl2", "space_group": "Cmcm", "property": "magnetic ground state among collinear orders", "method": {"name": "r²SCAN+U (U = 1.7 eV on Mn and 3 eV on W)", "program": "dft", "known_error": "On oxides and halides with a U in our tests, it told rightly whether a magnet has a net moment or is an antiferromagnet in 158 of 184, missed measured ordered moments by 0.3 μB on average, and gave an order to 10 of 11 that really have none. Its competing phases and elements may have used any of our builds. Put on one zero, their energies agreed within 0.13 meV per atom in nine of ten, but about one magnetic run in fifty ended in another state."}, "notes": ["The moments are spins alone, and a site's is that within a sphere whose radius is about 0.4 of its atom's shortest bond.", "The values with spin–orbit coupling rest on a further run, with no atom moved and the spins started along c. All the others leave it out.", "In our tests on oxides of divalent Mn or Ni, the gap in r²SCAN with a U was mostly too narrow, by up to 1.8 eV."], "caution": "Some of these results are doubtful; see the notes after them.", "structure": {"cell": {"a": 3.686, "b": 11.728, "c": 11.709}, "sites": [["Mn", "4a", 0, 0, 0], ["W", "4c", 0, 0.2111, 0.25], ["O", "4c", 0, 0.7507, 0.25], ["O", "8f", 0, 0.1185, 0.1345], ["Cl", "8f", 0, 0.388, 0.0988]], "relaxed_in": "r²SCAN+U (U = 1.7 eV on Mn and 3 eV on W)", "starting_structure": "a calculated one from the Open Quantum Materials Database"}, "values": {"magnetic_order": "antiferromagnetic", "kind_of_order_is_decided_in_this_method": true, "net_moment_μB_per_formula_unit": 0.0, "site_moments_μB": {"Mn": [4.17, -4.17], "Cl": [0.05, -0.05]}, "with_spin_orbit": {"sizes_of_spin_moments_μB": {"Mn": 4.17}}, "without_it_on_the_same_k_points": {"sizes_of_spin_moments_μB": {"Mn": 4.17}}, "list_of_orders": [{"order": "the ground state's order (spins opposed in none of the Mn–Mn pairs at 3.69 Å, all at 5.85 Å and none at 6.15 Å)", "energy_meV_per_magnetic_atom": -3.3}, {"order": "spins opposed in all of the Mn–Mn pairs at 3.69 Å, all at 5.85 Å and half at 6.15 Å", "energy_meV_per_magnetic_atom": -2.8}, {"order": "spins opposed in none of the Mn–Mn pairs at 3.69 Å, none at 5.85 Å and all at 6.15 Å", "energy_meV_per_magnetic_atom": -2.1}, {"order": "spins opposed in all of the Mn–Mn pairs at 3.69 Å, half at 5.85 Å and half at 6.15 Å", "energy_meV_per_magnetic_atom": -2.1}, {"order": "parallel spins", "energy_meV_per_magnetic_atom": 0}]}, "ground_state": {"method": "r²SCAN+U", "program": "dft", "energy_above_hull_meV_per_atom": 69}, "notes_on_the_results": {"notes": ["By their coarse meshes of k-points, the list's energies can be several meV off.", "Spins are parallel out to 3.69 Å, and opposed in all of the Mn–Mn pairs at 5.85 Å and in none at 6.15 Å. The spins form alternating (001) layers, 5.9 Å apart.", "This is the lowest state found from ten collinear starts. The list's distances and energies, per Mn, are from rougher runs with fewer k-points, on the structure relaxed from parallel spins. With the full k-points, and relaxed only where that promised a gain, this state lies 3.1 meV per Mn below parallel spins. Relaxing this order promised next to no gain, so its structure is the one to which the parallel start relaxed. The list leaves out further states, from −2.0 up."]}}